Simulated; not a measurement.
{"formula": "KZn(CO3)F", "space_group": "P-6c2", "property": "elastic stiffness", "method": {"name": "r²SCAN, from the stresses under strains of about 1% with the atoms relaxed, at 0 K", "program": "dft", "known_error": "In our tests of r²SCAN on semiconductors and insulators without moments, the bulk modulus was typically 6% from the measured one (167 crystals), and the shear modulus 4%, mostly too high (57)."}, "notes": ["The constants are the independent ones, in Voigt's notation, with x along a and y in the plane of a and b.", "The first three moduli are a polycrystal's, as Hill's means of Reuss's and Voigt's bounds, and they give the sound speeds and the Debye temperature. The hydrostatic bulk modulus is a single crystal's, in the limit of zero pressure. The minimum conductivity is Cahill's estimate of what vibrations alone would carry in the same solid fully disordered, at high temperature, and isn't the crystal's.", "An elastically stable crystal can still have unstable vibrations.", "The remaining notes are on the crystal's structure and ground state.", "The gap in r²SCAN is typically 20 to 30% too narrow, by our tests."], "structure": {"cell": {"a": 5.003, "c": 8.368}, "sites": [["K", "2a", 0, 0, 0], ["Zn", "2d", "1/3", "2/3", 0.25], ["C", "2f", "2/3", "1/3", 0.25], ["O", "6k", 0.3971, 0.0918, 0.25], ["F", "2c", "1/3", "2/3", 0]], "relaxed_in": "r²SCAN", "starting_structure": "a measured one from the Crystallography Open Database"}, "values": {"bulk_modulus_GPa": 62.1, "shear_modulus_GPa": 22.9, "young_modulus_GPa": 61.3, "poisson_ratio": 0.34, "elastically_stable": true, "elastic_constants_GPa": {"C11": 103, "C12": 44.7, "C13": 41.6, "C33": 96.8, "C44": 16.0}, "density_g_per_cm3": 3.36, "hydrostatic_bulk_modulus_GPa": 62.1, "bulk_modulus_bounds_GPa": [62.1, 62.1], "shear_modulus_bounds_GPa": [21.9, 23.9], "universal_anisotropy_index": 0.46, "bulk_over_shear_modulus": 2.71, "young_moduli_along_x_y_z_GPa": [76.9, 76.9, 73.4], "linear_compressibilities_along_x_y_z_per_TPa": [5.08, 5.08, 5.96], "longitudinal_sound_speed_km_per_s": 5.25, "transverse_sound_speed_km_per_s": 2.61, "mean_sound_speed_km_per_s": 2.93, "debye_temperature_K": 372, "minimum_lattice_thermal_conductivity_W_per_m_K": 1.1}, "ground_state": {"method": "r²SCAN", "program": "dft", "energy_above_hull_meV_per_atom": 0, "magnetic_order": "none"}, "run_times": {"this_property": ["r²SCAN relaxation in a fixed cell for the elastic constants, 3 runs (14 atoms, 144 k-points): from 12 s (1 step) to 20 s (4 steps) on 4 vCPUs (AMD EPYC), summing to 51 s.", "r²SCAN relaxation in a fixed cell for the elastic constants, 2 runs (14 atoms, 144 k-points, 5 steps): 21 to 24 s each on 16 vCPUs (AMD EPYC).", "Together these used 15 vCPU-minutes."]}}